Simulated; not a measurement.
{"formula": "Sc2Co2Si", "space_group": "C2/c", "property": "electric field gradients and quadrupole couplings", "method": {"name": "r²SCAN", "program": "dft", "known_error": "In our tests on 74 crystals, none a known magnet or with a U, 83 quadrupole couplings lay typically 10% from the measured ones, but small ones can be far off, and in four salts with nearly degenerate d orbitals Fe's Mössbauer splittings were mostly 1.6 to 3 times too large."}, "notes": ["The gradients are for atoms at rest. Vzz is the tensor's principal value of largest size. A coupling is the size of eQVzz/h, for the isotope's tabulated quadrupole moment Q (Stone, IAEA, INDC(NDS)-0833, 2021).", "The gradients are those of the magnetic state, whose order, uneven filling of the orbitals or slight distortion can give a site a gradient or an asymmetry that the structure's symmetry forbids. Where it makes a site's atoms differ, the largest is given. An NQR line leaves out the hyperfine field of that order, which would split it.", "The remaining notes are on the crystal's structure and ground state.", "r²SCAN puts the magnetic metals Cr, Fe and Co too low in energy beside many of their compounds, so one that has been made can seem unstable, most of all where that element is among its competing phases.", "r²SCAN can give a metal moments that are too large, or that the real one lacks, and can choose the wrong order."], "caution": "Some of these results are doubtful; see the notes after them.", "values": {"sites": {"Sc": {"Vzz_1e21_V_per_m2": 3.17, "asymmetry": 0.92, "Vzz_axis": "at 71° to its shortest bond (to Co)", "isotope": "45Sc", "quadrupole_coupling_size_MHz": 16.9, "highest_NQR_line_MHz": 3.29}, "Co": {"Vzz_1e21_V_per_m2": 0.68, "asymmetry": 0.4, "isotope": "59Co", "quadrupole_coupling_size_MHz": 6.87, "highest_NQR_line_MHz": 1.45}, "Si": {"Vzz_1e21_V_per_m2": -3.08, "asymmetry": 0.29}}}, "structure": {"cell": {"a": 8.654, "b": 5.052, "c": 7.147, "beta": 103.69}, "sites": [["Sc", "8f", 0.148, 0.1468, 0.1471], ["Co", "8f", 0.1365, 0.3585, 0.5029], ["Si", "4e", 0, 0.6315, 0.25]], "relaxed_in": "r²SCAN", "starting_structure": "a calculated one from the Alexandria database"}, "ground_state": {"method": "r²SCAN", "program": "dft", "energy_above_hull_meV_per_atom": 80, "magnetic_order": "antiferromagnetic"}, "notes_on_the_results": {"notes": ["At Co and Si, a coarser mesh of k-points may change the gradient by up to a quarter, or by 0.04 × 10²¹ V/m² where it is small.", "Where the asymmetry is near 1, Vzz's sign and axis say little."]}, "run_times": {"this_property": ["r²SCAN single point with electric field gradients, 2 runs (10 atoms, spin-polarised): 3.2 min (1,280 k-points) and 5.6 min (2,560 k-points) on 16 vCPUs (AMD EPYC)."]}}